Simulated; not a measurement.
{"formula": "SrZnMn(PO4)2", "space_group": "P-1", "property": "electric field gradients and quadrupole couplings", "method": {"name": "r²SCAN+U (U = 1.7 eV on Mn)", "program": "dft", "known_error": "In our tests on 74 crystals, none a known magnet or with a U, 83 quadrupole couplings lay typically 10% from the measured ones, but small ones can be far off, and in four salts with nearly degenerate d orbitals Fe's Mössbauer splittings were mostly 1.6 to 3 times too large."}, "notes": ["The gradients are for atoms at rest. Vzz is the tensor's principal value of largest size. A coupling is the size of eQVzz/h, for the isotope's tabulated quadrupole moment Q (Stone, IAEA, INDC(NDS)-0833, 2021). A site's number counts its element's sites in the structure's order.", "The gradients are those of the magnetic state, whose order, uneven filling of the orbitals or slight distortion can give a site a gradient or an asymmetry that the structure's symmetry forbids. Where it makes a site's atoms differ, the largest is given. An NQR line leaves out the hyperfine field of that order, which would split it.", "The remaining notes are on the crystal's structure and ground state.", "In our tests on oxides of divalent Mn or Ni, the gap in r²SCAN with a U was mostly too narrow, by up to 1.8 eV.", "r²SCAN+U can choose the wrong magnetic order, or give one to a crystal that really has none."], "caution": "Some of these results are doubtful; see the notes after them.", "structure": {"cell": {"a": 5.463, "b": 6.906, "c": 9.427, "alpha": 110.5, "beta": 102.04, "gamma": 97.72}, "sites": [["Sr", "2i", 0.2395, 0.2988, 0.047], ["Zn", "2i", 0.0059, 0.1202, 0.3583], ["Mn", "2i", 0.3731, 0.6665, 0.4415], ["P", "2i", 0.164, 0.4831, 0.7021], ["P", "2i", 0.3909, 0.9176, 0.2236], ["O", "2i", 0.016, 0.2527, 0.5841], ["O", "2i", 0.0422, 0.3811, 0.3063], ["O", "2i", 0.2044, 0.9493, 0.0936], ["O", "2i", 0.2627, 0.5025, 0.8695], ["O", "2i", 0.3234, 0.6935, 0.22], ["O", "2i", 0.3289, 0.0311, 0.7839], ["O", "2i", 0.3582, 0.0732, 0.3836], ["O", "2i", 0.3867, 0.5554, 0.6405]], "relaxed_in": "r²SCAN+U (U = 1.7 eV on Mn)", "starting_structure": "a calculated one from the Materials Project"}, "values": {"sites": {"Sr": {"Vzz_1e21_V_per_m2": -8.24, "asymmetry": 0.53, "isotope": "87Sr", "quadrupole_coupling_size_MHz": 60.8, "highest_NQR_line_MHz": 9.89}, "Zn": {"Vzz_1e21_V_per_m2": -5.24, "asymmetry": 0.11, "isotope": "67Zn", "quadrupole_coupling_size_MHz": 15.5, "highest_NQR_line_MHz": 4.63}, "Mn": {"Vzz_1e21_V_per_m2": -3.52, "asymmetry": 0.43, "Vzz_axis": "at 33° to its shortest bond (to O)", "isotope": "55Mn", "quadrupole_coupling_size_MHz": 28.1, "highest_NQR_line_MHz": 8.15}, "P1": {"Vzz_1e21_V_per_m2": -3.04, "asymmetry": 0.37}, "P2": {"Vzz_1e21_V_per_m2": 2.59, "asymmetry": 0.98}, "O1": {"Vzz_1e21_V_per_m2": 9.33, "asymmetry": 0.05, "isotope": "17O", "quadrupole_coupling_size_MHz": 5.78, "highest_NQR_line_MHz": 1.73}, "O2": {"Vzz_1e21_V_per_m2": 8.57, "asymmetry": 0.51, "isotope": "17O", "quadrupole_coupling_size_MHz": 5.31, "highest_NQR_line_MHz": 1.52}, "O3": {"Vzz_1e21_V_per_m2": 7.81, "asymmetry": 0.17, "isotope": "17O", "quadrupole_coupling_size_MHz": 4.83, "highest_NQR_line_MHz": 1.44}, "O4": {"Vzz_1e21_V_per_m2": 8.28, "asymmetry": 0.27, "isotope": "17O", "quadrupole_coupling_size_MHz": 5.12, "highest_NQR_line_MHz": 1.52}, "O5": {"Vzz_1e21_V_per_m2": 8.61, "asymmetry": 0.49, "isotope": "17O", "quadrupole_coupling_size_MHz": 5.33, "highest_NQR_line_MHz": 1.53}, "O6": {"Vzz_1e21_V_per_m2": 10.6, "asymmetry": 0.55, "isotope": "17O", "quadrupole_coupling_size_MHz": 6.53, "highest_NQR_line_MHz": 1.86}, "O7": {"Vzz_1e21_V_per_m2": 8.69, "asymmetry": 0.96, "isotope": "17O", "quadrupole_coupling_size_MHz": 5.38, "highest_NQR_line_MHz": 1.43}, "O8": {"Vzz_1e21_V_per_m2": 8.46, "asymmetry": 0.26, "isotope": "17O", "quadrupole_coupling_size_MHz": 5.23, "highest_NQR_line_MHz": 1.55}}}, "ground_state": {"method": "r²SCAN+U", "program": "dft", "energy_above_hull_meV_per_atom": 14, "magnetic_order": "antiferromagnetic"}, "notes_on_the_results": {"notes": ["By Löwdin's projections, Mn's d orbitals hold 5.22 electrons, and dxy + dx²−y² − (dxz + dyz)/2 − dz² is −0.02, with z along the axis of Vzz. These counts move charge from anions to cations, so they compare only between sites with like neighbours, and to about 0.03 electron. A positive imbalance makes Vzz more positive, but uneven p orbitals, which aren't counted, often outweigh it.", "Where the asymmetry is near 1, Vzz's sign and axis say little."]}, "run_times": {"this_property": ["r²SCAN+U single point with electric field gradients (52 atoms, 72 k-points, spin-polarised): 58 s on 16 vCPUs (AMD EPYC).", "r²SCAN+U single point (52 atoms, 72 k-points, spin-polarised): 1.8 min on 16 vCPUs (AMD EPYC).", "Together these used 43 vCPU-minutes."]}}